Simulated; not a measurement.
{"formula": "Ti4TaAl3", "space_group": "P4/mmm", "property": "magnetic moments under pressure", "method": {"name": "r²SCAN, from cells of slightly less and more volume with the shape and atoms relaxed, at 0 K", "program": "dft", "known_error": "In our tests of r²SCAN on three strongly magnetic metals, the net moment's fall with pressure was within 12% of the measured one in two of them, but three times too small in YFe₂, and in 29 crystals whose d ln m/d ln V was 1 or more, another meta-GGA found no magnetic order in half, and typically differed by a factor of two in the rest."}, "notes": ["The values leave out spin–orbit coupling."], "caution": "The crystal's structure or ground state is in some doubt; see the notes after the results.", "structure": {"cell": {"a": 4.09, "c": 7.848}, "sites": [["Ti", "4i", 0, 0.5, 0.252], ["Ta", "1a", 0, 0, 0], ["Al", "1b", 0, 0, 0.5], ["Al", "1c", 0.5, 0.5, 0], ["Al", "1d", 0.5, 0.5, 0.5]], "relaxed_in": "r²SCAN", "starting_structure": "a calculated one from the Alexandria database"}, "values": {"log_moment_slope_with_log_volume": 16.1, "hydrostatic_bulk_modulus_GPa": 124}, "ground_state": {"method": "r²SCAN", "program": "dft", "energy_above_hull_meV_per_atom": 34, "magnetic_order": "antiferromagnetic", "kind_of_order_is_decided_in_this_method": false}, "notes_on_the_results": {"notes": ["With 2% less and more volume (steps of 0.02 in ln V), and the shape and atoms relaxed, in the same magnetic order, the pressure changes by +2.58 and −2.39 GPa, which is a bulk modulus of 124 GPa. Each 1% of volume changes a by 0.36% and c by 0.29%.", "The integral of the spin density's size, which is 0.17 μB per atom, changes by −36.32% when squeezed and by +28.23% when stretched, so d ln m/d ln V is 16.14.", "The remaining notes are on the crystal's structure and ground state.", "The magnetic order is undecided, since the lowest states are too close to rank with confidence. Only some starts reach its moments, and DFT often gives such a metal moments that the real one lacks, so this one's may not be real."]}, "run_times": {"this_property": ["r²SCAN relaxation in a fixed cell, 5 runs (8 atoms, 648 k-points, spin-polarised): from 22 s to 29 s (both of those: 3 steps) on 16 vCPUs (AMD EPYC), summing to 2.1 min."]}}